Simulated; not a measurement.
{"material": "Re(0001) on TaN(10−11) (ε-TaN structure)", "family": "metal films on conducting carbides and nitrides", "design": {"metal": "Re(0001)", "substrate": "epsilon-TaN(10-11)"}, "interface": "Re(0001) on TaN(10−11) (ε-TaN structure)", "metal_structure": "hcp", "model": "A clean film on a clean face, at 0 K. It is strained to a common cell with at least six of its atoms to a layer, and never to a smaller one or a multiple of that, even where the two lattices match, so it usually meets the face at many different sites. The work of adhesion is the work to part them, or twice the metal's surface energy if that is less. The contact angle follows from it by the Young–Dupré equation.", "method": "r²SCAN+rVV10 with PAW at 450 eV, in the DFT code. The learned potential PET-MAD searched for the face's reconstruction and the film's placing, and DFT relaxed the lowest that it found, with the ceramic's lower half held and the film's outer layers rigid. There is no dipole correction. Each material's crystal and surface energy, and an insulator's band edges, were calculated once beforehand, and aren't among this design's timed runs.", "check_against_measurements": {"summary": "The work of adhesion was compared with published wetting, mostly read at second hand (Samsonov 1980, Xiao 1996, Nicholas 1998, Frage 2002, and others). Nearly all is of liquid drops, whose works were divided by 0.78, the median ratio of the liquids' measured tensions to the calculated surface energies. Only six pairs on these crystals were scored, too few for a verdict. Changes between Ag, Cu, Co and Ni on TiN were 0.89 J/m² off, against 1.68 for predicting none. The one change of substrate was 2.7 J/m² off, against a single doubtful angle for Co on ZrN, so the least change is supported only for a change of metal. On TiN and TiC, Ag, Cu, Co and Sn came out 0.5 to 1.2 J/m² too high. Pairs that reacted in the laboratory or were disputed were left out, though some are allowed here, such as Co on TiC. The angle was not scored, and the height is unchecked. Those six are all on the rock salt structure. Two that were found later, Cu on Mo₂C and Ag on Ti₂SnC, were missed by 0.1 and 0.2 J/m². The second was calculated to wet fully, so its value is just twice silver's surface energy. The other structures are unchecked, as are films of Sb, Bi and compounds.", "properties": {"work of adhesion": {"bar": "missed, with an error in a change of 1.30 J/m² where at most 0.45 was allowed, on 4 independent changes where 8 were needed", "least_change_taken_as_resolved": "1.5 J/m²"}}}, "work_of_adhesion_J_per_m2": 3.79, "work_to_part_J_per_m2": 3.79, "work_to_part_before_sides_relax_J_per_m2": 4.65, "work_to_part_by_PET_MAD_J_per_m2": 3.34, "given_back_as_sides_relax_J_per_m2": {"film": 0.45, "ceramic": 0.41}, "contact_angle_degrees": 80, "metal_surface_energy_J_per_m2": 3.21, "ceramic_surface_energy_mean_of_both_faces_J_per_m2": 2.94, "first_layer_above_highest_ceramic_atom_angstrom": 1.53, "first_layer_to_nearest_ceramic_atom": {"Re–N": {"least_angstrom": 1.98, "mean_angstrom": 2.63, "film_atoms": 17, "film_atoms_near_the_least": 9, "near_means_within_angstrom": 0.35}, "Re–Ta": {"least_angstrom": 2.61, "mean_angstrom": 2.83, "film_atoms": 17, "film_atoms_near_the_least": 12, "near_means_within_angstrom": 0.35}}, "in_the_top_angstrom_of_a_cell_of_the_bare_face": "2 N and 2 Ta", "area_angstrom2": 111.1, "film_principal_strains": [0.0583, -0.0592], "angle_as_laid_between_film_shortest_in_plane_bond_and_face_shortest_repeat_degrees": 12.9, "k_mesh": [3, 3, 1], "crystals": ["TaN is indexed in P-62m, with a = 5.189 Å, c = 2.904 Å, as DFT relaxed it. It started from the Crystallography Open Database's entry 2106407, which PET-MAD relaxed first."], "structure_relaxed_by_PET_MAD": {"cell_angstrom": [[-4.528, 9.338, 0.0], [-11.893, 0.0, 0.0], [0.0, 0.0, 28.528]], "elements": ["N", "N", "N", "N", "Ta", "Ta", "Ta", "Ta", "Ta", "Ta", "Ta", "Ta", "N", "N", "N", "N", "Ta", "Ta", "Ta", "Ta", "N", "N", "N", "N", "N", "N", "N", "N", "Ta", "Ta", "Ta", "Ta", "Ta", "Ta", "Ta", "Ta", "N", "N", "N", "N", "Ta", "Ta", "Ta", "Ta", "N", "N", "N", "N", "N", "N", "N", "N", "Ta", "Ta", "Ta", "Ta", "Ta", "Ta", "Ta", "Ta", "N", "N", "N", "N", "Ta", "Ta", "Ta", "Ta", "N", "N", "N", "N", "N", "N", "N", "N", "Ta", "Ta", "Ta", "Ta", "Ta", "Ta", "Ta", "Ta", "N", "N", "N", "N", "Ta", "Ta", "Ta", "Ta", "N", "N", "N", "N", "Re", "Re", "Re", "Re", "Re", "Re", "Re", "Re", "Re", "Re", "Re", "Re", "Re", "Re", "Re", "Re", "Re", "Re", "Re", "Re", "Re", "Re", "Re", "Re", "Re", "Re", "Re", "Re", "Re", "Re", "Re", "Re", "Re", "Re", "Re", "Re", "Re", "Re", "Re", "Re", "Re", "Re", "Re", "Re", "Re", "Re", "Re", "Re", "Re", "Re", "Re", "Re", "Re", "Re", "Re", "Re", "Re", "Re", "Re", "Re", "Re", "Re", "Re", "Re", "Re", "Re", "Re", "Re"], "positions_angstrom": [[-6.091, 1.719, 5.5], [-12.038, 1.719, 5.5], [-8.355, 6.388, 5.5], [-14.302, 6.388, 5.5], [-2.03, 1.857, 6.058], [-7.976, 1.857, 6.058], [-4.294, 6.526, 6.058], [-10.24, 6.526, 6.058], [-5.187, 3.248, 6.386], [-11.133, 3.248, 6.386], [-7.451, 7.917, 6.386], [-13.397, 7.917, 6.386], [-3.667, 0.445, 6.328], [-9.614, 0.445, 6.328], [-5.931, 5.114, 6.328], [-11.878, 5.114, 6.328], [-5.731, 0.069, 6.712], [-11.678, 0.069, 6.712], [-7.995, 4.738, 6.712], [-13.942, 4.738, 6.712], [-3.363, 3.021, 7.314], [-9.309, 3.021, 7.314], [-5.627, 7.69, 7.314], [-11.573, 7.69, 7.314], [-1.449, 1.048, 7.854], [-7.396, 1.048, 7.854], [-3.713, 5.717, 7.854], [-9.66, 5.717, 7.854], [-3.547, 1.164, 8.384], [-9.494, 1.164, 8.384], [-5.811, 5.833, 8.384], [-11.758, 5.833, 8.384], [-6.516, 2.621, 8.793], [-12.463, 2.621, 8.793], [-8.78, 7.29, 8.793], [-14.727, 7.29, 8.793], [-7.413, 4.442, 8.791], [-13.36, 4.442, 8.791], [-9.677, 9.111, 8.791], [-15.624, 9.111, 8.791], [-3.542, 4.046, 9.193], [-9.488, 4.046, 9.193], [-5.806, 8.715, 9.193], [-11.752, 8.715, 9.193], [-4.741, 2.336, 9.752], [-10.688, 2.336, 9.752], [-7.005, 7.005, 9.752], [-12.952, 7.005, 9.752], [-2.865, 0.4, 10.296], [-8.81, 0.363, 10.304], [-5.128, 5.052, 10.296], [-11.083, 5.043, 10.283], [-4.966, 0.484, 10.866], [-10.901, 0.462, 10.845], [-7.224, 5.148, 10.838], [-13.186, 5.152, 10.855], [-1.978, 1.926, 11.289], [-7.93, 1.915, 11.262], [-4.238, 6.58, 11.286], [-10.202, 6.602, 11.231], [-2.873, 3.74, 11.263], [-8.812, 3.733, 11.229], [-5.12, 8.39, 11.234], [-11.075, 8.413, 11.291], [-4.963, 3.357, 11.645], [-10.922, 3.358, 11.614], [-7.237, 8.049, 11.614], [-13.158, 8.038, 11.695], [-6.173, 1.654, 12.209], [-12.085, 1.615, 12.176], [-8.436, 6.333, 12.14], [-14.368, 6.334, 12.263], [-6.561, 4.378, 12.747], [-12.527, 4.363, 12.708], [-8.792, 9.117, 12.808], [-14.745, 9.058, 12.77], [-2.745, 4.446, 13.373], [-8.676, 4.423, 13.266], [-4.993, 9.075, 13.305], [-10.925, 9.159, 13.372], [-3.289, 1.299, 13.851], [-9.383, 1.343, 13.745], [-5.727, 5.948, 13.777], [-11.634, 5.911, 13.761], [-4.267, 3.011, 13.597], [-10.285, 3.118, 13.635], [-6.585, 7.749, 13.556], [-12.469, 7.757, 13.79], [-6.386, 2.734, 14.09], [-12.324, 2.702, 14.017], [-8.595, 7.357, 14.088], [-14.624, 7.415, 14.158], [-1.353, 0.9, 14.839], [-7.579, 1.069, 14.646], [-3.903, 5.697, 14.669], [-9.776, 5.696, 14.332], [-17.144, 14.346, 16.136], [-15.291, 12.319, 16.301], [-13.588, 9.982, 16.277], [-11.86, 7.843, 15.931], [-14.526, 15.035, 16.306], [-19.633, 14.021, 16.373], [-18.028, 11.728, 16.344], [-16.09, 9.559, 16.123], [-14.181, 7.326, 16.756], [-22.223, 13.485, 16.397], [-20.549, 11.326, 16.38], [-18.741, 8.996, 16.289], [-21.262, 16.188, 16.267], [-24.689, 12.86, 16.34], [-22.958, 10.567, 16.406], [-21.268, 8.522, 16.349], [-23.826, 15.613, 16.381], [-18.574, 14.965, 18.644], [-16.821, 12.879, 18.453], [-15.077, 10.725, 18.456], [-13.256, 8.648, 18.674], [-16.125, 15.696, 18.285], [-21.14, 14.625, 18.548], [-19.378, 12.366, 18.588], [-17.582, 10.143, 18.491], [-15.849, 8.04, 18.585], [-23.685, 14.027, 18.57], [-21.936, 11.868, 18.61], [-20.129, 9.658, 18.484], [-18.35, 7.455, 18.507], [-14.33, 13.52, 18.529], [-12.558, 11.303, 18.513], [-22.663, 9.021, 18.546], [-25.45, 16.218, 18.518], [-17.158, 14.548, 20.803], [-15.394, 12.35, 20.803], [-13.628, 10.153, 20.803], [-11.864, 7.956, 20.803], [-14.626, 15.097, 20.803], [-19.69, 13.998, 20.803], [-17.926, 11.801, 20.803], [-16.16, 9.604, 20.803], [-14.396, 7.407, 20.803], [-22.222, 13.449, 20.803], [-20.458, 11.252, 20.803], [-18.692, 9.054, 20.803], [-21.456, 16.195, 20.803], [-24.754, 12.9, 20.803], [-22.989, 10.702, 20.803], [-21.224, 8.505, 20.803], [-23.988, 15.646, 20.803], [-18.591, 15.097, 23.028], [-16.826, 12.9, 23.028], [-15.061, 10.702, 23.028], [-13.296, 8.505, 23.028], [-16.059, 15.646, 23.028], [-21.123, 14.548, 23.028], [-19.358, 12.35, 23.028], [-17.593, 10.153, 23.028], [-15.828, 7.956, 23.028], [-23.655, 13.998, 23.028], [-21.89, 11.801, 23.028], [-20.125, 9.604, 23.028], [-18.36, 7.407, 23.028], [-14.294, 13.449, 23.028], [-12.529, 11.252, 23.028], [-22.657, 9.054, 23.028], [-25.42, 16.195, 23.028]]}, "structure_relaxed_by_DFT": {"cell_angstrom": [[-4.528, 9.338, 0.0], [-11.893, 0.0, 0.0], [0.0, 0.0, 28.528]], "elements": ["N", "N", "N", "N", "Ta", "Ta", "Ta", "Ta", "Ta", "Ta", "Ta", "Ta", "N", "N", "N", "N", "Ta", "Ta", "Ta", "Ta", "N", "N", "N", "N", "N", "N", "N", "N", "Ta", "Ta", "Ta", "Ta", "Ta", "Ta", "Ta", "Ta", "N", "N", "N", "N", "Ta", "Ta", "Ta", "Ta", "N", "N", "N", "N", "N", "N", "N", "N", "Ta", "Ta", "Ta", "Ta", "Ta", "Ta", "Ta", "Ta", "N", "N", "N", "N", "Ta", "Ta", "Ta", "Ta", "N", "N", "N", "N", "N", "N", "N", "N", "Ta", "Ta", "Ta", "Ta", "Ta", "Ta", "Ta", "Ta", "N", "N", "N", "N", "Ta", "Ta", "Ta", "Ta", "N", "N", "N", "N", "Re", "Re", "Re", "Re", "Re", "Re", "Re", "Re", "Re", "Re", "Re", "Re", "Re", "Re", "Re", "Re", "Re", "Re", "Re", "Re", "Re", "Re", "Re", "Re", "Re", "Re", "Re", "Re", "Re", "Re", "Re", "Re", "Re", "Re", "Re", "Re", "Re", "Re", "Re", "Re", "Re", "Re", "Re", "Re", "Re", "Re", "Re", "Re", "Re", "Re", "Re", "Re", "Re", "Re", "Re", "Re", "Re", "Re", "Re", "Re", "Re", "Re", "Re", "Re", "Re", "Re", "Re", "Re"], "positions_angstrom": [[-6.091, 1.719, 5.5], [-12.038, 1.719, 5.5], [-8.355, 6.388, 5.5], [-14.302, 6.388, 5.5], [-2.03, 1.857, 6.058], [-7.976, 1.857, 6.058], [-4.294, 6.526, 6.058], [-10.24, 6.526, 6.058], [-5.187, 3.248, 6.386], [-11.133, 3.248, 6.386], [-7.451, 7.917, 6.386], [-13.397, 7.917, 6.386], [-3.667, 0.445, 6.328], [-9.614, 0.445, 6.328], [-5.931, 5.114, 6.328], [-11.878, 5.114, 6.328], [-5.731, 0.069, 6.712], [-11.678, 0.069, 6.712], [-7.995, 4.738, 6.712], [-13.942, 4.738, 6.712], [-3.363, 3.021, 7.314], [-9.309, 3.021, 7.314], [-5.627, 7.69, 7.314], [-11.573, 7.69, 7.314], [-1.449, 1.048, 7.854], [-7.396, 1.048, 7.854], [-3.713, 5.717, 7.854], [-9.66, 5.717, 7.854], [-3.547, 1.164, 8.384], [-9.494, 1.164, 8.384], [-5.811, 5.833, 8.384], [-11.758, 5.833, 8.384], [-6.516, 2.621, 8.793], [-12.463, 2.621, 8.793], [-8.78, 7.29, 8.793], [-14.727, 7.29, 8.793], [-7.413, 4.442, 8.791], [-13.36, 4.442, 8.791], [-9.677, 9.111, 8.791], [-15.624, 9.111, 8.791], [-3.542, 4.046, 9.193], [-9.488, 4.046, 9.193], [-5.806, 8.715, 9.193], [-11.752, 8.715, 9.193], [-4.741, 2.336, 9.752], [-10.688, 2.336, 9.752], [-7.005, 7.005, 9.752], [-12.952, 7.005, 9.752], [-2.872, 0.383, 10.289], [-8.815, 0.353, 10.286], [-5.133, 5.038, 10.28], [-11.088, 5.038, 10.267], [-4.968, 0.479, 10.853], [-10.896, 0.461, 10.834], [-7.229, 5.151, 10.823], [-13.184, 5.153, 10.839], [-1.979, 1.926, 11.259], [-7.933, 1.919, 11.232], [-4.245, 6.581, 11.256], [-10.202, 6.601, 11.216], [-2.883, 3.749, 11.243], [-8.829, 3.744, 11.21], [-5.138, 8.397, 11.21], [-11.087, 8.425, 11.259], [-4.97, 3.36, 11.636], [-10.932, 3.361, 11.609], [-7.24, 8.042, 11.618], [-13.162, 8.029, 11.678], [-6.16, 1.643, 12.19], [-12.083, 1.611, 12.172], [-8.424, 6.325, 12.134], [-14.368, 6.316, 12.236], [-6.57, 4.372, 12.708], [-12.53, 4.355, 12.683], [-8.802, 9.096, 12.78], [-14.75, 9.037, 12.726], [-2.759, 4.453, 13.354], [-8.67, 4.423, 13.25], [-5.0, 9.082, 13.277], [-10.94, 9.132, 13.34], [-3.309, 1.304, 13.788], [-9.403, 1.329, 13.701], [-5.733, 5.939, 13.732], [-11.6, 5.892, 13.7], [-4.275, 3.039, 13.562], [-10.277, 3.114, 13.607], [-6.58, 7.76, 13.551], [-12.476, 7.729, 13.758], [-6.419, 2.741, 14.053], [-12.307, 2.717, 14.016], [-8.613, 7.352, 14.078], [-14.622, 7.401, 14.123], [-1.401, 0.915, 14.764], [-7.582, 1.066, 14.548], [-3.896, 5.711, 14.624], [-9.74, 5.68, 14.334], [-17.194, 14.378, 16.08], [-15.294, 12.339, 16.307], [-13.587, 9.986, 16.266], [-11.864, 7.823, 15.924], [-14.556, 15.019, 16.297], [-19.665, 14.022, 16.38], [-18.084, 11.738, 16.282], [-16.087, 9.552, 16.02], [-14.201, 7.354, 16.715], [-22.235, 13.444, 16.359], [-20.582, 11.266, 16.355], [-18.722, 9.03, 16.278], [-21.298, 16.144, 16.258], [-24.697, 12.9, 16.306], [-23.014, 10.56, 16.375], [-21.305, 8.513, 16.336], [-23.84, 15.621, 16.387], [-18.61, 15.044, 18.609], [-16.868, 12.914, 18.367], [-15.098, 10.754, 18.401], [-13.282, 8.655, 18.625], [-16.178, 15.723, 18.233], [-21.174, 14.657, 18.477], [-19.405, 12.393, 18.547], [-17.596, 10.182, 18.392], [-15.889, 8.075, 18.495], [-23.72, 14.064, 18.511], [-21.954, 11.9, 18.525], [-20.149, 9.677, 18.449], [-18.398, 7.49, 18.463], [-14.375, 13.557, 18.504], [-12.595, 11.374, 18.463], [-22.699, 9.078, 18.488], [-25.506, 16.25, 18.468], [-17.177, 14.508, 20.744], [-15.412, 12.311, 20.744], [-13.647, 10.113, 20.744], [-11.882, 7.916, 20.744], [-14.645, 15.057, 20.744], [-19.709, 13.958, 20.744], [-17.944, 11.761, 20.744], [-16.179, 9.564, 20.744], [-14.414, 7.367, 20.744], [-22.241, 13.409, 20.744], [-20.476, 11.212, 20.744], [-18.711, 9.015, 20.744], [-21.474, 16.156, 20.744], [-24.773, 12.86, 20.744], [-23.008, 10.663, 20.744], [-21.243, 8.466, 20.744], [-24.006, 15.606, 20.744], [-18.609, 15.057, 22.97], [-16.844, 12.86, 22.97], [-15.079, 10.663, 22.97], [-13.314, 8.466, 22.97], [-16.077, 15.606, 22.97], [-21.141, 14.508, 22.97], [-19.376, 12.311, 22.97], [-17.611, 10.113, 22.97], [-15.846, 7.916, 22.97], [-23.673, 13.958, 22.97], [-21.908, 11.761, 22.97], [-20.143, 9.564, 22.97], [-18.378, 7.367, 22.97], [-14.312, 13.409, 22.97], [-12.547, 11.212, 22.97], [-22.675, 9.015, 22.97], [-25.438, 16.156, 22.97]]}, "notes_on_the_results": {"warnings": ["The ceramic's top, from which the height is taken, is at its highest N, and 0.24 Å above the bare face's. Of the atoms in its outer 1 Å, 1 of 8 N has risen by 0.24 Å, 3 of 8 Ta have risen by 0.11 to 0.15 Å and 3 of 8 N have sunk by 0.13 to 0.19 Å. The rest have kept their heights within 0.1 Å."]}, "run_times": ["search of a film's placings with PET-MAD (164 atoms): 156 s on 16 vCPUs (AMD EPYC).", "r²SCAN+rVV10 relaxation of a slab, 5 runs (68 to 164 atoms): 46 to 1,471 s each on 16 vCPUs (AMD EPYC, Intel Xeon)."]}